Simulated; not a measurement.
{"formula": "Sr3Cu6Ga5", "space_group": "Immm", "property": "plasma frequency and Fermi velocity", "method": {"name": "r²SCAN", "program": "The DFT code and BoltzTraP2 26.3.1", "known_error": "In our tests on 28 metals, its plasma frequencies missed the measured ones by 13% in the median and were mostly too high, most of all in the magnets Fe and FeSn, at 1.7 and 2.6 times the measured."}, "notes": ["BoltzTraP2 interpolated the bands from 2392 irreducible k-points. The sums over the Fermi surface are at 300 K, without spin–orbit coupling. The plasma frequency is Drude's, unscreened. All electrons are taken to have one mean free path λ, which isn't calculated. Correlations that make electrons heavier are left out."], "values": {"plasma_frequency_eV": 4.23, "rms_fermi_velocity_1e5_m_per_s": 5.67, "resistivity_times_mean_free_path_1e-16_ohm_m2": 17.0, "lowest_plasma_frequency_eV": 3.73, "highest_plasma_frequency_eV": 4.5, "resistivity_times_mean_free_path_along_best_axis_1e-16_ohm_m2": 14.4, "resistivity_times_mean_free_path_along_worst_axis_1e-16_ohm_m2": 22.1}, "structure": {"cell": {"a": 4.216, "b": 10.261, "c": 12.319}, "sites": [["Sr", "2a", 0, 0, 0], ["Sr", "4i", 0, 0, 0.2964], ["Cu", "4h", 0, 0.195, 0.5], ["Cu", "8l", 0, 0.2918, 0.1104], ["Ga", "2d", 0.5, 0, 0.5], ["Ga", "8l", 0, 0.3106, 0.3228]], "relaxed_in": "r²SCAN", "starting_structure": "a calculated one from the Alexandria database"}, "ground_state": {"method": "r²SCAN", "program": "dft", "energy_above_hull_meV_per_atom": 70, "magnetic_order": "none"}, "notes_on_the_results": {"notes": ["The plasma frequency is 4.50 eV along a, 4.42 along c and 3.73 along b, with a root mean square of 4.23. On their own k-mesh, these sums have 0.40 states per eV and atom at the Fermi level.", "The resistivity times λ is 14.4 × 10⁻¹⁶ Ω m² along a, 16.1 along c and 22.1 along b, with a harmonic mean of 17.0."]}, "run_times": {"this_property": ["r²SCAN single point with band energies, 11 runs (14 atoms, 160 k-points): from 21 s (bands at 135 k-points) to 68 s (bands at 797 k-points) on 16 vCPUs, summing to 6.5 min.", "BoltzTraP2, band interpolation and Boltzmann transport, 5 runs (14 atoms, 8 bands): from 3 s (60 irreducible k-points) to 31 s (2,392 irreducible k-points) on 4 vCPUs (AMD EPYC), summing to 53 s.", "Together these used 1.8 vCPU-hours."]}}